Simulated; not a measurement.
{"formula": "RbPbAs", "space_group": "P3m1", "property": "refractive index and optical absorption", "method": {"name": "r²SCAN+rVV10 by independent particles, moved to HSE06's gap, without excitons, local fields, phonons or spin–orbit coupling", "program": "dft", "known_error": "In our test on PbTe, whose gap spin–orbit coupling nearly closes, this method falsely made it a solar cell of 28% efficiency."}, "notes": ["The onsets share the error of HSE06's gap. In our tests on 56 compounds of Tl, Pb or Bi, HSE06 without spin–orbit coupling missed the measured gap by 0.5 eV on average, and was usually too wide.", "Coordinates of k are in the reciprocal axes of the conventional cell.", "The remaining notes are on the crystal's structure and ground state.", "The ground state's two gaps alone don't show whether spin–orbit coupling has inverted the bands.", "Without spin–orbit coupling, the gap in r²SCAN+rVV10 of a compound of Pb, Bi or Po can be far wider than the real one, as it is in PbTe and Bi₂Te₃.", "With spin–orbit coupling a gap in r²SCAN+rVV10 is usually too narrow, unless the bands are inverted, so it needn't be nearer the real one than the gap without."], "caution": "Some of these results are doubtful; see the notes after them.", "values": {"refractive_index_at_long_wavelengths": 3.3, "electronic_permittivity": 10.9, "refractive_index_at_589_nm": 3.45, "refractive_index_at_589_nm_by_polarisation": {"across c": 3.76, "along c": 2.71}, "birefringence_at_long_wavelengths": 0.435, "birefringence_at_589_nm": 1.053, "abbe_number": null, "onset_of_direct_absorption_at_1_per_μm_eV": 0.86, "onset_above_band_gap_eV": 0.2, "onset_of_direct_absorption_at_10_per_μm_eV": 1.54, "direct_absorption_at_589_nm_per_μm": 21, "efficiency_of_an_ideal_solar_cell_0.5_μm_thick_by_direct_absorption_percent": 18.3}, "structure": {"cell": {"a": 4.303, "c": 6.491}, "sites": [["Rb", "1a", 0, 0, 0], ["Pb", "1b", "1/3", "2/3", 0.446], ["As", "1c", "2/3", "1/3", 0.653]], "relaxed_in": "r²SCAN+rVV10", "starting_structure": "a calculated one from the Alexandria database"}, "ground_state": {"method": "r²SCAN+rVV10", "program": "dft", "energy_above_hull_meV_per_atom": 10, "magnetic_order": "none"}, "notes_on_the_results": {"notes": ["Spin–orbit coupling takes much of HSE06's least direct gap, so this spectrum, which lacks it, may be far from the real one.", "Every transition is moved up by 0.11 eV, which makes the least direct gap 0.86 eV, as in HSE06. The band gap in HSE06 is 0.66 eV, and without phonons nothing is absorbed between the two.", "The transition across r²SCAN+rVV10's least direct gap, at a point near k = (0.03, 0.03, 0.5), is allowed: its Kane energy 2|p|²/m is 2.11 eV, as a mean over polarisations (1.7 across c and 2.9 along c).", "Up to 8 eV, the mean ε₂, smoothed by 0.1 eV, has peaks of 9.7 at 2.6 eV and 14 at 3.6 eV.", "Light of 589 nm lies above the direct gap, so the index there is the real part of a complex one, which we haven't tested and which can change fast with the wavelength. The mean index doesn't rise from 656 nm to 486, where it is 3.48 and 3.43, so it has no Abbe number.", "Sunlight (AM1.5G) offers 61.1 mA/cm² above the band gap of 0.66 eV, of which a film 500 nm thick on a mirror, with no reflection at its front, absorbs 51.7 by direct transitions. With only the radiative loss of a perfect absorber with that gap, a film's efficiency would be 18.3%.", "Spin–orbit coupling, which is left out, narrows the least direct gap by 0.37 eV, and may move the onsets by as much. A solar cell's efficiency could be far from this one.", "Spin–orbit coupling may invert these bands, which would make this spectrum's edge false.", "The remaining notes are on the crystal's structure and ground state.", "The crystal lies 10 meV per atom above another structure of this formula, one from Alexandria in space group P6_3mc."]}, "run_times": {"this_property": ["HSE06 single point with band energies (3 atoms, 240 k-points, bands at 4 k-points): 33 s on 16 vCPUs (Intel Xeon).", "r²SCAN+rVV10 single point with independent-particle optics (3 atoms, 384 k-points, 38 bands, k·p interpolation between the k-points): 68 s on 4 vCPUs (Intel Xeon).", "r²SCAN+rVV10 single point with independent-particle optics (3 atoms, 384 k-points, 1 k-point for the optics, 6 empty bands): 36 s on 4 vCPUs (Intel Xeon).", "Together these used 16 vCPU-minutes."]}}